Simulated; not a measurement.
{"formula": "Ba4GaSi3", "space_group": "Pmm2", "property": "relaxed structure and formation energy", "method": {"name": "r²SCAN", "program": "dft", "known_error": "On alloys and other crystals with few anions or none in our tests, it missed measured formation enthalpies by 0.05 eV per atom and volumes by 1.5% on average. Its competing phases and elements may have used any of our builds. Put on one zero, their energies agreed within 0.13 meV per atom in nine of ten, but about one magnetic run in fifty ended in another state."}, "notes": ["A learned potential took the relaxation's first steps, and DFT finished it. No distortion of lower symmetry was looked for, except any that an order of spins or orbitals brings, so the crystal may be unstable against one.", "The hull is built from a list of measured and predicted phases of these elements, in the same method. Most of those were relaxed by a learned potential and then loosely by DFT, which in a few left the potential's cell as it was.", "The states at the Fermi level are averaged over about 0.1 eV.", "A label such as Ba1 counts that element's sites, in the structure's order.", "The formation energy is relative to bcc Ba, α-Ga and diamond Si.", "Our list of phases has no other structure of this formula, so none was compared."], "caution": "Some of these results are doubtful; see the notes after them.", "values": {"formation_energy_eV_per_atom": -0.514, "energy_above_hull_meV_per_atom": 14, "cohesive_energy_eV_per_atom": 3.64, "band_gap_eV": 0.0, "states_at_fermi_level_per_eV_per_atom": 0.36, "unenhanced_sommerfeld_coefficient_mJ_per_K2_per_mol_of_atoms": 0.84, "density_g_per_cm3": 4.47, "volume_Å3_per_atom": 32.68, "magnetic_order": "ferromagnetic", "kind_of_order_is_decided_in_this_method": false, "net_moment_μB_per_formula_unit": 0.44, "dimensions_of_bonding": 3, "is_polar": true, "nearest_neighbours_Å": {"Si–Si": 2.52, "Ga–Si": 2.56, "Ba–Si": 3.42, "Ba–Ga": 3.44}, "neighbours": {"Ba1": "6 Si (4 at 3.42 and 2 at 3.44 Å), 1 Ga at 3.83 Å and 8 Ba (2 at 3.95, 2 at 4.22 and 4 at 4.30 Å)", "Ba2": "5 Si (4 at 3.44 and 1 at 3.67 Å), 2 Ga at 3.53 Å and 8 Ba (2 at 4.10, 2 at 4.22 and 4 at 4.24 Å)", "Ba3": "7 Si (4 at 3.43, 2 at 3.45 and 1 at 3.70 Å) and 8 Ba (2 at 3.95, 2 at 4.22 and 4 at 4.24 Å)", "Ba4": "4 Ga at 3.44 Å, 3 Si (2 at 3.54 and 1 at 3.76 Å) and 8 Ba (2 at 4.10, 2 at 4.22 and 4 at 4.30 Å)", "Ga": "2 Si at 2.56 Å (111° apart) and 7 Ba (4 at 3.44, 2 at 3.53 and 1 at 3.83 Å)", "Si1 and Si3": "2 Si at 2.52 Å (114° apart) and 7 Ba at 3.42 to 3.76 Å", "Si2": "2 Ga at 2.56 Å (111° apart) and 7 Ba (4 at 3.44, 2 at 3.54 and 1 at 3.70 Å)"}, "lowest_mixture_of_other_formulas": [{"formula": "Ba3Ga2Si2", "space_group": "Immm", "share_of_atoms": 0.438, "formation_energy_eV_per_atom": -0.558, "structure_is_by_analogy": true}, {"formula": "Ba3Si2", "space_group": "P4_32_12", "share_of_atoms": 0.312, "formation_energy_eV_per_atom": -0.484, "structure_is_by_analogy": true}, {"formula": "BaSi", "space_group": "Cmcm", "share_of_atoms": 0.25, "formation_energy_eV_per_atom": -0.531, "structure_is_from": "the Materials Project"}], "energy_above_that_mixture_meV_per_atom": 14}, "structure": {"cell": {"a": 4.218, "b": 5.03, "c": 12.323}, "sites": [["Ba", "1a", 0, 0, 0], ["Ba", "1b", 0, 0.5, 0.4888], ["Ba", "1c", 0.5, 0, 0.2715], ["Ba", "1d", 0.5, 0.5, 0.7741], ["Ga", "1a", 0, 0, 0.6896], ["Si", "1b", 0, 0.5, 0.1909], ["Si", "1c", 0.5, 0, 0.5721], ["Si", "1d", 0.5, 0.5, 0.0794]], "relaxed_in": "r²SCAN", "before_relaxation": {"source": "a calculated one from the Alexandria database", "space_group": "Pmm2", "cell": {"a": 4.221, "b": 5.031, "c": 12.454}, "sites": [["Ba", "1a", 0, 0, 0], ["Ba", "1b", 0, 0.5, 0.488], ["Ba", "1c", 0.5, 0, 0.2707], ["Ba", "1d", 0.5, 0.5, 0.7751], ["Ga", "1a", 0, 0, 0.6876], ["Si", "1b", 0, 0.5, 0.1908], ["Si", "1c", 0.5, 0, 0.5712], ["Si", "1d", 0.5, 0.5, 0.0789]]}}, "notes_on_the_results": {"notes": ["The relaxed crystal is itself among the listed phases, one built by analogy with a form of Sr₄GaSi₃.", "The magnetic order is undecided, since the lowest states are too close to rank with confidence. DFT often gives a metal weak moments that the real one lacks, so this one's may not be real."]}, "run_times": {"relaxation_and_ground_state": ["The learned potential PET-MAD, first guess at the structure, which DFT may not use (8 atoms): 11 s on 4 vCPUs (AMD EPYC).", "r²SCAN single point, 8 runs (8 atoms): from 10 s (120 k-points, light settings) to 27 s (120 k-points, spin-polarised, light settings) on 4 vCPUs (AMD EPYC), summing to 2.5 min.", "r²SCAN single point, 5 runs (spin-polarised): from 13 s (16 atoms, 60 k-points, light settings) to 17 s (8 atoms, 336 k-points) on 16 vCPUs (AMD EPYC), summing to 73 s.", "r²SCAN relaxation, 2 runs (8 atoms, 5 steps): 16 s (336 k-points) and 19 s (180 k-points, spin-polarised) on 16 vCPUs (AMD EPYC).", "r²SCAN single point with band energies (8 atoms, 336 k-points, bands at 177 k-points, spin-polarised): 24 s on 16 vCPUs (AMD EPYC).", "Together these used 46 vCPU-minutes."]}}